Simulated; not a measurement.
{"formula": "Pt5CdGe", "space_group": "P4/mmm", "property": "optical response and colour of a metal", "method": {"name": "r²SCAN", "program": "dft", "known_error": "In our tests on 21 metals, its reflectance near 633 nm missed the measured one by 4 percentage points in the median, but by 19 to 28 in copper, TiN and AuAl₂, and in an earlier test by 38 in VN."}, "notes": ["The spectrum is that of independent particles, without local fields or spin–orbit coupling. The free electrons' damping isn't calculated, but taken as 0.1 eV. The transitions between bands are smeared by 0.1 eV, and their lifetimes, which would smooth peaks and dips, are left out.", "A reflectance is a flat surface's at normal incidence, and the colour is that of its mirror reflection in daylight. They and ε are means over polarisations. The film is free-standing and has that mean ε, and the sunlight is AM1.5G. The sphere is far smaller than the wavelength, and a value for a range is a mean over photon energy. The dip is the lowest clear local minimum from 390 to 750 nm, and its place is only rough.", "The lowest plasmon is taken as the first energy at which ε₁ rises through zero with an ε₂ under 2, or under 5 if that zero is sharp. The strongest peak of energy loss can lie far higher. Over 8 eV ε₁ often grazes zero, so the plasmon can be many eV wide, and another zero could have counted. Its energy hasn't been tested against measurement."], "values": {"unscreened_plasma_energy_of_free_electrons_eV": 5.5, "least_unscreened_plasma_energy_over_polarisations_eV": 5.36, "polarisation_of_plasmon_and_onset": "none, as they are those of the mean ε", "lowest_plasmon_eV": 20.71, "interband_onset_eV": null, "reflectance_percent": {"450 nm": 61, "550 nm": 64, "633 nm": 62, "650 nm": 61}, "permittivity_at_633_nm": {"ε1": -4.5, "ε2": 26}, "dip_in_reflectance": {"wavelength_nm": 670, "reflectance_percent": 60}, "interband_ε2": {"0.5 eV": 54, "0.75 eV": 46, "1 eV": 32, "1.25 eV": 36, "1.5 eV": 27, "2 eV": 26, "3 eV": 12, "5 eV": 6.2}, "plasmonic_quality_−ε1/ε2_at_633_nm": 0.17, "colour_CIELAB": {"L*": 84, "a*": -3, "b*": 2, "C*": 3}, "sunlight_absorbed_by_an_opaque_piece_percent": 34, "daylight_through_a_10_nm_film_percent": 17, "width_of_hyperbolic_range_eV": 0.0, "absorption_of_a_small_sphere_in_water_um2_per_um3": {"400 to 700 nm": 14, "700 to 1350 nm": 4.5}, "mean_interband_ε2_from_800_to_2500_nm": 39}, "structure": {"cell": {"a": 3.965, "c": 7.269}, "sites": [["Pt", "1a", 0, 0, 0], ["Pt", "4i", 0, 0.5, 0.2866], ["Cd", "1c", 0.5, 0.5, 0], ["Ge", "1b", 0, 0, 0.5]], "relaxed_in": "r²SCAN", "starting_structure": "a calculated one, made by putting other elements into a structure from the Materials Project or the Crystallography Open Database and relaxing it with the learned potential PET-OMat"}, "ground_state": {"method": "r²SCAN", "program": "dft", "energy_above_hull_meV_per_atom": 8, "magnetic_order": "none"}, "notes_on_the_results": {"notes": ["The free electrons' plasma energy is 5.50 eV (5.6 across c and 5.4 along c). The mean ε₁ first rises through zero at 5.58 eV, but with an ε₂ of 5.2 that is too damped to count as a plasmon. The lowest zero that is sharp, or has little loss, is the plasmon at 20.71 eV.", "The mean ε₂ of the transitions between bands is already over 1 at 0.3 eV, the lowest energy that is looked at, so no onset is given. A clear window, in which it stays under 1 just above the plasmon, is looked for only where the plasmon lies under 5 eV.", "At 633 nm, depending on the polarisation, it reflects 58% across c and 68% along c, a contrast of 10 points.", "The absorption of a small sphere of it in water has no strong, clear peak between 0.5 and 5 eV, but rises to 73 μm² per μm³ by 5 eV. The sphere's plasmon needs ε₁ near −3.5 and a small ε₂.", "From 6.55 eV to 7.50 eV, ε₁ is negative for one polarisation and positive for another, and that is the widest of several such stretches. But to count as hyperbolic it has to be larger in size than ε₂ in both, and no such range is 0.05 eV wide. Within that stretch it comes nearest at 7.18 eV, where ε is −0.29 + 4.7i across c and 0.37 + 6.0i along c."]}, "run_times": {"this_property": ["r²SCAN single point with independent-particle optics (7 atoms, 512 k-points, 123 bands, k·p interpolation between the k-points): 2.4 min on 4 vCPUs (Intel Xeon)."]}}